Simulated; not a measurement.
{"formula": "InP", "space_group": "P6_3mc", "property": "a calculation that gave no result", "of": {"calculation": "a search for hops corrected by DFT", "settings": {"ion": "In", "by": "interstitial", "directions": 3}}, "method": {"name": "a search for hops corrected by DFT, for the crystal as relaxed in r²SCAN+rVV10", "program": "UPET 0.3.1, and the DFT code"}, "notes": ["The remaining notes are on the crystal's structure and ground state.", "The gap in r²SCAN+rVV10 is typically 20 to 30% too narrow, by our tests."], "structure": {"cell": {"a": 4.155, "c": 6.82}, "sites": [["In", "2b", "1/3", "2/3", 0], ["P", "2b", "1/3", "2/3", 0.3745]], "relaxed_in": "r²SCAN+rVV10", "starting_structure": "a calculated one from the Open Quantum Materials Database"}, "ground_state": {"method": "r²SCAN+rVV10", "program": "dft", "energy_above_hull_meV_per_atom": 0, "magnetic_order": "none"}, "notes_on_the_results": {"notes": ["No barrier is given for interstitial In in all three directions, since DFT didn't settle the saddle in 10 steps from the learned potential's structure. The search ran in the learned potential PET-MAD, in a supercell of 48 atoms that repeats every 10.8 Å, with the crystal's lattice held. The interstitial is made by adding In³⁺, against a uniform background charge. A real interstitial may take a lower charge than that. As the potential relaxes it in this supercell, without DFT, the interstitial is at (0.00, 0.00, 0.20), with 3 P at 2.77 Å and 6 In at 2.92 to 3.25 Å. Energies are counted from the interstitial's lowest form, and the potential's values, in the same supercell, are in brackets. Those values, all of the potential's other figures below and the lengths of the hops come from structures that the potential relaxed and DFT didn't. The hops calculated in r²SCAN+rVV10 are one of 3.41 Å along c, with its saddle at 0.58 eV (1.45); one of 4.16 Å along a, at 0.61 eV (1.79); one in which 2 atoms move together, by 2.75 and 2.74 Å, at 0.70 eV (1.17); one in which 2 atoms move together, by 3.17 and 2.74 Å, at 0.82 eV (1.70); another in which 2 atoms move together, by 3.17 and 2.74 Å, at 2.54 eV (1.63). DFT's steps broke off before they had settled the saddle at 2.54 eV, so that energy is only the last step's, and is no result. The potential's own energies, on structures that it relaxed and DFT didn't, give 1.45 eV in this supercell. Taken as they stand, DFT's give a path in all three directions at 0.61 eV. That figure comes from a run that broke down, so it is no result. In the supercell the potential has 1.17 eV for the saddle that limits its own easiest path, and on the same structures, with no atom moved, a second potential, PET-OMat, has 0.89 eV."]}, "run_times": {"this_calculation": ["The learned potential PET-MAD, relaxations and nudged elastic bands for an interstitial's hops, then single points of the smaller cell in PET-OMat (49 atoms, at least 7 paths, minima and saddles relaxed again with 193 atoms): 54 min on 16 vCPUs (AMD EPYC).", "The learned potential PET-MAD, finite-difference Hessian to precondition DFT's steps, 6 runs (49 atoms): 27 to 50 s each on 4 vCPUs, summing to 3.7 min.", "r²SCAN+rVV10 single point, 34 runs (49 atoms, 1 k-point, charged cell): 9 to 21 s each on 4 vCPUs (AMD EPYC), summing to 8.8 min.", "Together these used 15 vCPU-hours."]}}